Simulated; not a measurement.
{"formula": "Hf5Ge3", "space_group": "P6_3/mcm", "property": "surface energy and work function", "of": {"face": "(0 0 0 1)", "terminations": ["Hf3Ge3, with 2 Hf at 1.38 Å beneath it as cut", "2 Hf, with Hf3Ge3 at 1.38 Å beneath it as cut"]}, "method": {"name": "r²SCAN on a slab", "program": "dft", "known_error": "In our r²SCAN tests, work functions were 0.2 eV too low on average and up to 0.7 (37 faces of 16 crystals), and five elements' mean surface energies within 21% of measurement; compounds' are untested."}, "notes": ["The surface stress is rough: in our test on one face of a metal, it went from 0.8 to 1.9 N/m with the mesh and the thickness.", "The cut breaks 25.5 Hf–Hf (2.77 to 3.42 Å) and 21.9 Hf–Ge (2.82 to 2.97 Å) bonds per nm², for the two new faces together.", "The slab's two sides differ, so its energy and stress are their means, and any pair of numbers is in the order of the terminations.", "The slab is bare and stoichiometric. A learned potential (PET-OMat) chose its cut and starting positions, from which r²SCAN relaxed it, with its middle held. A reconstruction may have been missed, and no other thickness was tried.", "The values leave out spin–orbit coupling."], "structure": {"cell": {"a": 7.96, "c": 5.53}, "sites": [["Hf", "4d", "1/3", "2/3", 0], ["Hf", "6g", 0.2525, 0, 0.25], ["Ge", "6g", 0.6109, 0, 0.25]], "relaxed_in": "r²SCAN", "starting_structure": "a calculated one from the Materials Project", "slab": {"atoms": 32, "thickness_A": 11.1, "surface_cell": {"a": 7.96, "b": 7.96, "gamma": 120.0}}}, "values": {"mean_surface_energy_J_per_m2": 1.9, "work_function_eV": [4.12, 3.1], "mean_tensile_surface_stress_averaged_over_directions_N_per_m": 2.2, "outer_atoms_move_out_from_slab_middle_A": [{"Hf": -0.18, "Ge": 0.07}, {"Hf": -0.05}]}, "ground_state": {"method": "r²SCAN", "program": "dft", "energy_above_hull_meV_per_atom": 8, "magnetic_order": "none"}, "notes_on_the_results": {"notes": ["Another cut of this face gives 1.89 J/m²."]}, "run_times": {"this_property": ["The learned potential PET-OMat, first guess at the structure, which DFT may not use (16 atoms): 8 s on 4 vCPUs (Intel Xeon).", "The learned potential PET-OMat, screening and relaxations of candidate slabs, 3 runs (at most 112 atoms): from 46 s (1 face) to 2.3 min (11 faces) on 16 vCPUs, summing to 4.0 min.", "r²SCAN relaxation in a fixed cell, 3 runs (cell with vacuum): from 47 s (32 atoms, 35 k-points, 4 steps) to 2.5 min (64 atoms, 15 k-points, 5 steps) on 16 vCPUs (Intel Xeon), summing to 4.1 min.", "r²SCAN single point, 6 runs: from 40 s (16 atoms, 588 k-points) to 6.9 min (16 atoms, 672 k-points) on 4 vCPUs, summing to 25 min.", "r²SCAN single point (64 atoms, 28 k-points, cell with vacuum): 3.2 min on 16 vCPUs (Intel Xeon).", "r²SCAN relaxation in a fixed cell, 2 runs (48 atoms, 20 k-points, cell with vacuum, 6 steps): 2.4 to 5.7 min each on 16 vCPUs (Intel Xeon).", "r²SCAN single point, 2 runs (48 atoms, 42 k-points, cell with vacuum): 4.2 to 5.3 min each on 16 vCPUs (Intel Xeon).", "Together these used 9.4 vCPU-hours.", "These runs were for 5 cuts of its faces together."]}}